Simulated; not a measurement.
{"formula": "LiPdPt6", "space_group": "Fm-3m", "property": "electric field gradients and quadrupole couplings", "method": {"name": "r²SCAN", "program": "dft", "known_error": "These runs use's own PAW data, which differ from the ground state's."}, "notes": ["The gradients are for atoms at rest. Vzz is the tensor's principal value of largest size.", "Spin–orbit coupling is left out, which can move the gradients at and beside Pt. In our tests it moved some heavy elements' by next to nothing, and Bi's in Bi₂Se₃ by over half.", "We haven't compared a gradient at Pt with measurement, so the known error doesn't cover it."], "structure": {"cell": {"a": 7.782}, "sites": [["Li", "4a", 0, 0, 0], ["Pd", "4b", 0.5, 0.5, 0.5], ["Pt", "24d", 0, 0.25, 0.25]], "relaxed_in": "r²SCAN", "starting_structure": "a calculated one from the Open Quantum Materials Database"}, "values": {"sites": {"Li": {"Vzz_1e21_V_per_m2": 0.0}, "Pd": {"Vzz_1e21_V_per_m2": 0.0}, "Pt": {"Vzz_1e21_V_per_m2": 7.71, "asymmetry": 0.11, "Vzz_axis": "along ⟨110⟩ (towards a neighbouring Li)"}}}, "ground_state": {"method": "r²SCAN", "program": "dft", "energy_above_hull_meV_per_atom": 0, "magnetic_order": "none"}, "notes_on_the_results": {"notes": ["Among the atoms of Pt, Vzz lies along 6 different directions.", "By Löwdin's projections in the DFT code, Pt's d orbitals hold 8.98 electrons, and dxy + dx²−y² − (dxz + dyz)/2 − dz² is −0.12, with z along the axis of Vzz. These counts move charge from anions to cations, so they compare only between sites with like neighbours, and to about 0.03 electron. A positive imbalance makes Vzz more positive, but uneven p orbitals, which aren't counted, often outweigh it.", "The gradient at Pt is what is left of large parts that cancel."]}, "run_times": {"this_property": ["r²SCAN single point with electric field gradients (8 atoms, 15×15×15 k-mesh): 34 s on 4 vCPUs (Intel Xeon).", "r²SCAN single point with electric field gradients on a coarser k-mesh as a check (8 atoms, 12×12×12 k-mesh): 50 s on 4 vCPUs (Intel Xeon).", "r²SCAN single point (8 atoms, 9×9×9 k-mesh): 11 s on 4 vCPUs (Intel Xeon).", "Together these used 6.3 vCPU-minutes."]}}